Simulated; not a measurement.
{"material": "amorphous SiO₂/largely crystalline HfO₂ with an oxide layer of 50% Mg and 50% Sc, at 10.9×10¹⁴ cations/cm²", "family": "thinner and thicker dipole layers between amorphous silica and largely crystalline hafnia", "design": {"dopant": "Sc", "codopant": "Mg", "share": 50, "cations": 12}, "added_cations_1e14_per_cm2": {"Mg": 5.44, "Sc": 5.44}, "method": "Learned potentials made this structure. NEP89 quenched the two films, and PET-MAD relaxed them, and then, with every mass set to 25 u, melted the middle of the stack at 5000 K, held it at 3200 K for 4.5 ps, cooled it to 1400 K in 9 ps and then to 100 K, and relaxed it. r²SCAN at 500 eV (PAW, Γ point, dipole correction) then relaxed it for up to 12 steps, towards 0.12 eV/Å. Atoms tagged 0 stayed where the potentials put them, and those tagged 2 moved as one body. The undoped stacks' and crystalline oxides' values were calculated beforehand in the DFT code, with the same PAW files. A threshold shift is the vacuum step of a blank, which is the same stack with a layer of HfO₂, less this stack's. The blank's layer has as many cations as this one. What HSE06 adds to the blank is taken from a blank with eight. No cell was tested for whether bonds still join the silica to the hafnia.", "check_against_measurements": "At this dose the method failed its check. With La, Al and Y, mean shifts from the blank were 0.37 V off, where predicting no shift gives 0.29, though the three came out in the measured order. From the stack with no layer, which wasn't the check's zero, they were 0.20 V off. The measured values were interpolated or scaled from other doses, and the other elements and quantities are unchecked at this one. Measured with Mg alone, in other stacks: −0.2 V (Ritzenthaler et al., ICICDT 2015) and −0.5 V (Sato et al., VLSI Symposium 2008), both at unknown doses. Measured with Sc alone, in other stacks: −0.05 V for a whole film of its oxide, with fixed charge taken out (Adachi et al., ECS Transactions 11(4), 157, 2007).", "limits": "There is no silicon channel, gate metal or fixed charge, and the layer was put at the interface by hand. The potentials have no explicit long-range electrostatics. PET-MAD's energies favour large dipoles more than r²SCAN's do, so it probably exaggerates differences between layers. The slab's free faces can set its gap. The melt's height is fixed by an assumed volume for each oxide, which the added thickness mostly repeats.", "note": "This is one small glass. Its step scatters from glass to glass by 0.6 to 1.2 V, depending on the layer, so only the mean of many is a prediction. A state's shares are as the DFT code divides it among the atoms, and another division would give other shares.", "zero_of_the_shifts": "The blank only adds HfO₂ to HfO₂, which should shift nothing, yet its vacuum step lies 0.41 ± 0.05 V from that of the stack with no layer, for an unknown cause. So the zero of these shifts is unsure by about that much, and those from the blank were mostly more negative than the measured ones.", "threshold_shift_of_all_cells_V": {"mean": -0.558, "standard_error": 0.078, "cells": 127, "mean_from_the_stack_with_no_layer": -0.146}, "r2SCAN": {"vacuum_step_hafnia_less_silica_eV": -0.715, "slab_gap_eV": 3.388, "highest_filled_state_shares": {"O": 0.94, "Si": 0.0, "Hf": 0.01, "Sc": 0.04, "Mg": 0.01}, "lowest_empty_state_shares": {"O": 0.55, "Si": 0.37, "Hf": 0.0, "Sc": 0.03, "Mg": 0.05}, "threshold_shift_V": -0.972, "largest_force_left_eV_per_angstrom": 0.076, "dopants": {"Mg": {"effective_coordination_number": 3.56, "oxygen_bond_angstrom": 2.0, "share_of_its_oxygens_on_Si": 0.53, "share_of_its_oxygens_on_Hf": 0.37}, "Sc": {"effective_coordination_number": 5.02, "oxygen_bond_angstrom": 2.09, "share_of_its_oxygens_on_Si": 0.48, "share_of_its_oxygens_on_Hf": 0.35}}, "Si_O_Si_bridges": 40, "oxygens_on_one_Si": 15, "O_O_bonds": 0}, "structure_from_the_learned_potentials": {"cell_angstrom": [10.5, 10.5, 30.0], "elements": "O O O O O Si O Si O O O O Si O Si O Si O Si O O O O Si O Si Si Si O Si O O O Si O Si Si O Si Si O O Si O O Si O Si O O O O O O O Si Si O O O O Si O O O O O O Si O O Si O Hf O O O O Hf Hf O O Hf O O Hf O O Hf O Hf O O O O O Hf O Hf O O O O O O O Hf O O O Hf Hf Hf O O Hf O Hf Hf O O O Hf Hf Hf O O O O O O Hf Hf Hf O O Hf O O O O O O Hf Sc O O Sc O O O Mg Mg Mg O Mg O O Sc Sc O Sc O O Sc O O Mg O Mg O", "tags": "000101110101011001100000000101101110000000101101110011000101111110111101122221211211221121212222121122221221211221121212221111222112111211111212111111111111111111111111111", "positions_angstrom": [[1.98, 3.914, 8.225], [7.871, 2.614, 8.343], [5.545, 5.747, 6.847], [5.085, 7.934, 10.535], [4.013, 0.08, 6.267], [2.07, 1.805, 15.753], [2.538, 7.112, 10.447], [0.144, 5.664, 13.424], [9.98, 6.447, 5.465], [10.369, 1.911, 12.722], [4.756, 4.007, 8.615], [4.935, 10.115, 13.293], [0.583, 4.335, 8.955], [7.217, 9.429, 10.269], [3.607, 8.146, 11.143], [0.914, 9.46, 9.204], [7.845, 2.907, 6.728], [5.469, 1.13, 16.986], [2.047, 10.451, 9.816], [8.814, 4.104, 6.207], [8.344, 1.584, 5.892], [6.611, 7.559, 8.524], [1.002, 4.284, 5.811], [5.262, 9.753, 6.883], [1.362, 9.98, 6.691], [8.335, 0.04, 6.415], [10.143, 5.045, 6.306], [0.332, 0.438, 12.16], [5.351, 8.254, 6.259], [9.225, 7.265, 15.595], [1.224, 0.896, 10.83], [2.798, 0.661, 8.518], [9.259, 8.798, 16.072], [8.116, 0.008, 11.123], [7.082, 0.091, 14.876], [9.176, 7.733, 6.104], [5.084, 4.227, 7.045], [10.095, 8.07, 7.4], [2.203, 3.553, 6.637], [0.196, 9.522, 7.756], [6.27, 3.27, 6.477], [4.989, 9.603, 8.47], [6.196, 0.522, 13.591], [9.394, 0.018, 7.67], [8.724, 1.053, 10.092], [4.454, 3.843, 10.157], [2.123, 1.965, 6.332], [2.052, 5.74, 11.104], [9.483, 10.001, 11.857], [5.219, 2.814, 11.002], [6.756, 10.362, 6.754], [8.835, 9.25, 5.486], [1.623, 5.843, 12.665], [3.662, 7.752, 12.699], [10.26, 2.956, 9.127], [2.582, 0.539, 6.919], [6.294, 7.138, 6.977], [3.104, 9.633, 10.749], [7.734, 7.048, 6.296], [8.942, 6.29, 16.918], [8.097, 3.452, 10.898], [10.13, 2.701, 14.119], [8.581, 2.915, 14.415], [3.384, 4.734, 10.929], [0.493, 1.844, 15.225], [10.331, 5.324, 7.908], [5.962, 2.125, 13.9], [0.835, 5.077, 10.335], [8.742, 2.607, 9.704], [7.134, 0.716, 12.204], [3.7, 4.014, 6.229], [5.997, 8.725, 9.463], [5.28, 8.805, 16.65], [1.874, 7.363, 23.007], [5.371, 0.68, 24.535], [0.123, 0.993, 22.708], [5.37, 3.487, 24.473], [4.228, 4.614, 18.612], [8.874, 2.113, 23.002], [5.407, 1.023, 19.022], [8.843, 10.22, 20.6], [1.871, 0.68, 24.53], [3.713, 3.63, 20.335], [3.616, 10.142, 18.645], [5.375, 8.74, 24.481], [5.374, 7.364, 23.011], [3.64, 7.359, 18.904], [1.873, 10.097, 20.544], [3.624, 10.029, 24.106], [1.858, 7.612, 20.838], [0.125, 10.031, 24.104], [0.182, 2.312, 18.902], [3.623, 0.994, 22.715], [8.874, 5.928, 24.532], [5.368, 5.926, 24.535], [7.127, 8.772, 22.53], [1.867, 1.002, 19.094], [0.123, 6.246, 22.713], [8.825, 1.122, 18.991], [5.378, 7.604, 20.848], [1.872, 5.927, 24.528], [3.623, 6.247, 22.712], [1.87, 3.487, 24.467], [7.122, 6.248, 22.72], [5.38, 2.304, 20.839], [3.616, 3.517, 22.517], [0.12, 4.776, 24.097], [5.341, 10.1, 20.538], [0.123, 8.767, 22.527], [2.044, 4.796, 20.32], [0.29, 3.585, 20.411], [3.619, 4.777, 24.099], [5.372, 2.113, 23.006], [8.882, 2.667, 20.793], [10.276, 5.215, 19.39], [7.124, 10.03, 24.111], [7.071, 2.318, 18.93], [1.872, 2.112, 22.999], [7.103, 9.02, 20.377], [1.876, 8.738, 24.476], [8.872, 3.489, 24.471], [0.118, 3.518, 22.514], [1.678, 6.378, 19.098], [5.483, 6.229, 19.212], [0.075, 9.056, 20.378], [7.15, 10.262, 18.71], [7.121, 3.521, 22.52], [7.123, 0.998, 22.721], [8.875, 8.739, 24.484], [0.127, 7.709, 18.845], [3.599, 2.135, 18.952], [7.121, 4.778, 24.104], [6.991, 3.61, 20.45], [3.636, 8.888, 20.339], [8.874, 7.614, 20.819], [8.878, 0.681, 24.532], [8.86, 6.591, 18.945], [1.899, 2.314, 20.863], [5.362, 4.867, 20.776], [7.091, 7.653, 18.866], [6.389, 3.835, 16.158], [3.632, 8.771, 22.525], [2.618, 3.283, 16.105], [8.874, 7.366, 23.012], [3.051, 9.63, 13.784], [0.431, 4.195, 14.176], [3.751, 5.649, 15.168], [3.862, 7.307, 16.585], [0.068, 6.655, 14.756], [9.416, 5.765, 12.472], [0.028, 10.32, 18.691], [1.85, 5.048, 15.616], [7.11, 9.642, 16.647], [7.15, 5.61, 16.225], [8.669, 1.054, 16.976], [7.676, 6.176, 12.983], [1.243, 10.084, 13.137], [7.421, 5.15, 19.243], [7.159, 2.033, 15.77], [6.732, 3.234, 12.382], [5.507, 6.129, 17.131], [4.538, 4.262, 16.631], [2.92, 8.764, 15.555], [1.814, 0.785, 17.021], [3.97, 10.274, 16.565], [2.051, 6.13, 17.197], [6.085, 5.134, 12.778], [4.432, 6.038, 13.412], [3.125, 0.943, 14.9], [10.304, 10.443, 16.605], [7.866, 6.836, 14.764]]}, "structure_after_r2SCAN": {"cell_angstrom": [10.5, 10.5, 30.0], "elements": "O O O O O Si O Si O O O O Si O Si O Si O Si O O O O Si O Si Si Si O Si O O O Si O Si Si O Si Si O O Si O O Si O Si O O O O O O O Si Si O O O O Si O O O O O O Si O O Si O Hf O O O O Hf Hf O O Hf O O Hf O O Hf O Hf O O O O O Hf O Hf O O O O O O O Hf O O O Hf Hf Hf O O Hf O Hf Hf O O O Hf Hf Hf O O O O O O Hf Hf Hf O O Hf O O O O O O Hf Sc O O Sc O O O Mg Mg Mg O Mg O O Sc Sc O Sc O O Sc O O Mg O Mg O", "tags": "000101110101011001100000000101101110000000101101110011000101111110111101122221211211221121212222121122221221211221121212221111222112111211111212111111111111111111111111111", "positions_angstrom": [[1.98, 3.914, 8.225], [7.871, 2.614, 8.343], [5.545, 5.747, 6.847], [5.137, 7.972, 10.553], [4.013, 0.08, 6.267], [2.173, 1.94, 15.602], [2.615, 7.13, 10.375], [0.221, 5.748, 13.309], [9.98, 6.447, 5.465], [10.358, 1.9, 12.65], [4.756, 4.007, 8.615], [5.049, 10.125, 13.332], [0.583, 4.335, 8.955], [7.266, 9.438, 10.221], [3.64, 8.171, 11.115], [0.914, 9.46, 9.204], [7.845, 2.907, 6.728], [5.649, 1.255, 16.861], [2.05, 10.452, 9.807], [8.814, 4.104, 6.207], [8.344, 1.584, 5.892], [6.611, 7.559, 8.524], [1.002, 4.284, 5.811], [5.262, 9.753, 6.883], [1.362, 9.98, 6.691], [8.335, 0.04, 6.415], [10.143, 5.045, 6.306], [0.35, 0.428, 12.13], [5.351, 8.254, 6.259], [9.397, 7.342, 15.509], [1.246, 0.907, 10.812], [2.798, 0.661, 8.518], [9.456, 8.865, 16.001], [8.165, 0.007, 11.086], [7.249, 0.157, 14.821], [9.176, 7.733, 6.104], [5.084, 4.227, 7.045], [10.095, 8.07, 7.4], [2.203, 3.553, 6.637], [0.196, 9.522, 7.756], [6.27, 3.27, 6.477], [4.989, 9.603, 8.47], [6.306, 0.558, 13.567], [9.394, 0.018, 7.67], [8.752, 1.07, 10.07], [4.58, 3.89, 10.185], [2.123, 1.965, 6.332], [2.138, 5.758, 11.051], [9.531, 9.967, 11.791], [5.417, 2.95, 11.05], [6.756, 10.362, 6.754], [8.835, 9.25, 5.486], [1.718, 5.91, 12.603], [3.695, 7.81, 12.671], [10.26, 2.956, 9.127], [2.582, 0.539, 6.919], [6.294, 7.138, 6.977], [3.128, 9.654, 10.73], [7.734, 7.048, 6.296], [9.121, 6.334, 16.796], [8.195, 3.505, 10.905], [10.179, 2.774, 13.999], [8.618, 3.032, 14.248], [3.476, 4.772, 10.92], [0.579, 1.963, 15.115], [10.331, 5.324, 7.908], [6.053, 2.156, 13.862], [0.909, 5.08, 10.316], [8.752, 2.624, 9.704], [7.206, 0.706, 12.171], [3.7, 4.014, 6.229], [6.023, 8.743, 9.455], [5.433, 8.933, 16.543], [2.099, 7.454, 22.863], [5.597, 0.771, 24.39], [0.349, 1.084, 22.564], [5.596, 3.578, 24.328], [4.398, 4.743, 18.487], [9.1, 2.204, 22.858], [5.612, 1.119, 18.903], [9.055, 10.311, 20.463], [2.097, 0.771, 24.386], [3.925, 3.724, 20.194], [3.814, 10.256, 18.506], [5.6, 8.831, 24.336], [5.6, 7.455, 22.867], [3.851, 7.467, 18.77], [2.087, 10.186, 20.405], [3.85, 10.12, 23.962], [2.079, 7.703, 20.701], [0.351, 10.122, 23.96], [0.395, 2.414, 18.76], [3.848, 1.086, 22.57], [9.099, 6.019, 24.388], [5.594, 6.018, 24.39], [7.353, 8.863, 22.385], [2.083, 1.101, 18.963], [0.349, 6.338, 22.568], [9.041, 1.225, 18.871], [5.609, 7.693, 20.699], [2.097, 6.018, 24.384], [3.848, 6.338, 22.568], [2.095, 3.578, 24.323], [7.348, 6.339, 22.575], [5.599, 2.39, 20.691], [3.842, 3.608, 22.373], [0.346, 4.867, 23.952], [5.547, 10.19, 20.406], [0.348, 8.858, 22.382], [2.254, 4.876, 20.195], [0.506, 3.672, 20.273], [3.845, 4.868, 23.954], [5.598, 2.204, 22.861], [9.097, 2.744, 20.647], [10.487, 5.311, 19.283], [7.35, 10.121, 23.966], [7.277, 2.422, 18.777], [2.098, 2.203, 22.854], [7.315, 9.105, 20.236], [2.102, 8.829, 24.332], [9.098, 3.58, 24.327], [0.344, 3.609, 22.37], [1.884, 6.463, 18.989], [5.702, 6.321, 19.075], [0.29, 9.146, 20.239], [7.348, 10.364, 18.583], [7.347, 3.612, 22.375], [7.349, 1.089, 22.576], [9.1, 8.83, 24.34], [0.338, 7.801, 18.711], [3.809, 2.247, 18.798], [7.347, 4.869, 23.959], [7.209, 3.701, 20.305], [3.846, 8.986, 20.195], [9.086, 7.704, 20.68], [9.104, 0.772, 24.387], [9.077, 6.677, 18.818], [2.116, 2.396, 20.716], [5.577, 4.951, 20.63], [7.317, 7.761, 18.702], [6.512, 3.927, 16.031], [3.858, 8.862, 22.38], [2.718, 3.423, 15.934], [9.1, 7.457, 22.868], [3.115, 9.707, 13.716], [0.462, 4.255, 14.004], [3.896, 5.778, 15.078], [4.028, 7.43, 16.495], [0.224, 6.706, 14.67], [9.512, 5.95, 12.351], [0.239, 10.415, 18.563], [1.979, 5.215, 15.484], [7.288, 9.675, 16.564], [7.316, 5.68, 16.086], [8.869, 1.16, 16.862], [7.784, 6.417, 12.86], [1.256, 10.096, 13.126], [7.635, 5.251, 19.119], [7.284, 2.099, 15.736], [6.931, 3.364, 12.491], [5.689, 6.237, 16.994], [4.664, 4.382, 16.504], [3.041, 8.895, 15.498], [1.986, 0.933, 16.888], [4.146, 10.411, 16.418], [2.223, 6.243, 17.086], [6.252, 5.277, 12.768], [4.586, 6.148, 13.347], [3.202, 1.066, 14.729], [10.49, 10.524, 16.493], [8.033, 6.971, 14.672]]}, "run_times": ["melt and quench of 2 cells with the learned potential PET-MAD, 64 runs (171 atoms): 2,186 to 6,576 s each on 4 vCPUs (AMD EPYC, Intel Xeon).", "r²SCAN relaxation, 127 runs (171 atoms): 106 to 808 s each on 16 vCPUs (AMD EPYC, Intel Xeon).", "HSE06 single point, 4 runs (171 atoms): 643 to 748 s each on 16 vCPUs (AMD EPYC)."]}